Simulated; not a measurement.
{"formula": "KCaCo2Cl8", "space_group": "P-1", "property": "Bader charges", "method": {"name": "r²SCAN+U+rVV10 (U = 2.3 eV on Co), with Bader's analysis of the density", "program": "our DFT code", "known_error": "In our tests on over 100 crystals, our DFT code's and VASP's mean charges of an element differed by 0.01 e in the median, and by about 0.3 e at most, in perchlorates, where our DFT code's match a calculation with all the electrons."}, "notes": ["Sites are numbered by element in the order of the structure's list, and are given only where an element's atoms differ by 0.05 e or more.", "A Bader charge is not an oxidation state: in a salt it's usually smaller, and in an alloy it also counts how the atoms share the space.", "Our own script averages the atoms' charges, and gives any maximum of the density on a bond between two like atoms of a non-metal or metalloid to those atoms.", "The remaining notes are on the crystal's structure and ground state.", "In our tests on five chlorides and bromides, the gap in r²SCAN with a U was up to 1.5 eV too narrow.", "r²SCAN+U+rVV10 can choose the wrong magnetic order, or give one to a crystal that really has none.", "With a U, an order of the d orbitals can distort a crystal far more than it really does."], "caution": "The crystal's structure or ground state is in some doubt; see the notes after the results.", "structure": {"cell": {"a": 6.276, "b": 6.411, "c": 9.452, "alpha": 92.19, "beta": 106.15, "gamma": 119.2}, "sites": [["K", "1a", 0, 0, 0], ["Ca", "1g", 0, 0.5, 0.5], ["Co", "2i", 0.4917, 0.2446, 0.7557], ["Cl", "2i", 0.1039, 0.2117, 0.6808], ["Cl", "2i", 0.2221, 0.4241, 0.3074], ["Cl", "2i", 0.3691, 0.7094, 0.9975], ["Cl", "2i", 0.4622, 0.899, 0.6672]], "relaxed_in": "r²SCAN+U+rVV10 (U = 2.3 eV on Co)", "starting_structure": "a calculated one from the Alexandria database"}, "values": {"mean_charges_e": {"K": 0.9, "Ca": 1.61, "Co": 1.29, "Cl": -0.64}, "charges_of_unlike_sites_e": {"Cl1": -0.67, "Cl2": -0.68, "Cl3": -0.54, "Cl4": -0.66}, "mean_basin_volumes_Å3": {"K": 23.5, "Ca": 13.2, "Co": 12.1, "Cl": 31.4}}, "ground_state": {"method": "r²SCAN+U+rVV10", "program": "our DFT code", "energy_above_hull_meV_per_atom": 98, "magnetic_order": "ferromagnetic", "kind_of_order_is_decided_in_this_method": false}, "notes_on_the_results": {"notes": ["The remaining notes are on the crystal's structure and ground state.", "The crystal's relaxation began in space group R-3 with 12 atoms in the primitive cell, and didn't keep that symmetry.", "The magnetic order is undecided, since the lowest states are too close to rank with confidence."]}, "run_times": {"this_property": ["Our DFT code, r²SCAN+U+rVV10 single point with Bader charges (12 atoms, 144 k-points, spin-polarised): 91 s on 16 vCPUs (Intel Xeon)."]}}